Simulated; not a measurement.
{"formula": "Mg4Ir7As6", "space_group": "Im-3m", "property": "phonon-limited electrical resistivity", "method": {"name": "Harmonic phonons and their coupling to the electrons by linear response in r²SCAN, without spin–orbit coupling, and then the Boltzmann equation, whose result our own script scales to the converged plasma energy", "program": "dft", "known_error": "In our tests it gave 0.35 to 1.6 times the measured resistivities of 37 compounds, and typically 0.85 times."}, "notes": ["The mesh of phonons stands for a supercell 14 Å wide. The electrons' smearing of 0.4 eV, with which the phonons were calculated, can hide a weak charge-density wave. For the sums over the Fermi surface, the phonons and their coupling were interpolated onto a much denser mesh.", "Spin–orbit coupling is left out, which may matter with Ir.", "In our tests on 20 superconductors, λ in r²SCAN was typically 1.5 times the value inferred from experiment."], "caution": "Some of these results are doubtful; see the notes after them.", "structure": {"cell": {"a": 8.116}, "sites": [["Mg", "8c", 0.25, 0.25, 0.25], ["Ir", "2a", 0, 0, 0], ["Ir", "12d", 0.25, 0, 0.5], ["As", "12e", 0.3145, 0, 0]], "relaxed_in": "r²SCAN", "starting_structure": "a measured one from the Crystallography Open Database"}, "values": {"resistivity_300K_microohm_cm": 100, "resistivity_rise_300K_percent_per_K": 0.35, "resistivity_77K_microohm_cm": 18, "resistivity_of_8nm_wire_along_best_of_three_axes_300K_microohm_cm": 120, "current_weighted_mean_free_path_300K_nm": 2.9, "drude_lifetime_300K_fs": 6.8, "electronic_thermal_conductivity_by_wiedemann_franz_300K_W_per_m_K": 7.4, "plasma_energy_eV": 2.7, "root_mean_square_fermi_speed_1e6_m_per_s": 0.35, "states_of_both_spins_at_fermi_level_per_eV_per_atom": 0.35, "electron_phonon_coupling_lambda": 0.63, "transport_electron_phonon_coupling": 0.65, "phonon_energy_below_which_half_of_the_transport_coupling_lies_meV": 13, "phonon_energy_below_which_half_of_the_resistivity_at_77K_lies_meV": 11}, "ground_state": {"method": "r²SCAN", "program": "dft", "energy_above_hull_meV_per_atom": 6, "magnetic_order": "none"}, "notes_on_the_results": {"notes": ["In μΩ cm, the resistivity is 1207 times the transport coupling, λ_tr, over the square of the plasma energy in eV, times 0.97 for how fully 300 K excites the phonons, and times 0.94 for the rest: the current favours the states that scatter least, and the bands change within kT of the Fermi level. The rise with temperature and the value at 77 K are by Ziman's formula, which at 77 K lay 10 to 80% above the full Boltzmann equation in our tests.", "The mean free path is so short that a real crystal's resistivity would begin to saturate, below the value given. The wire is a square one along an edge of the cubic cell, whose walls scatter every electron diffusely. Wires in other directions may differ: in our two tests on cubic metals, they gave up to 7% more in NiAl, and about twice as much in ReO₃.", "The mean free path isn't scaled to the converged plasma energy, and its convergence with the mesh for the Fermi surface wasn't checked. With an eighth of the points on the mesh for the Fermi surface, the resistivity comes out within 1%, and the wire's differs by under 1%. The density of states on the mesh for the Fermi surface is 3% above the converged one, so λ is probably about as much too high. The figure that is given for the states at the Fermi level is the converged one, and not the mesh's. The phonons' own mesh wasn't refined."]}, "run_times": {"this_property": ["r²SCAN single point, 2 runs (17 atoms): 9 s (32 k-points) and 18 s (7×7×7 k-mesh) on 4 vCPUs (AMD EPYC).", "r²SCAN relaxation (17 atoms, 6×6×6 k-mesh, 2 steps): 8 s on 16 vCPUs (AMD EPYC).", "r²SCAN DFPT electron–phonon coupling with its ground state, Boltzmann resistivity and Eliashberg equations (17 atoms, 4×4×4 k-mesh, 2×2×2 q-mesh, 12×12×12 fine k- and q-mesh): 14 min on 60 vCPUs (Intel Xeon).", "Together these used 14 vCPU-hours."]}}